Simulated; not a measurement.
{"formula": "VFe2Co", "space_group": "P4/mmm", "property": "magnetic moments under pressure", "method": {"name": "r²SCAN, from cells of slightly less and more volume with the shape and atoms relaxed, at 0 K", "program": "dft", "known_error": "In our tests of r²SCAN on three strongly magnetic metals, the net moment's fall with pressure was within 12% of the measured one in two of them, but three times too small in YFe₂, and in 29 crystals whose d ln m/d ln V was 1 or more, another meta-GGA found no magnetic order in half, and typically differed by a factor of two in the rest."}, "notes": ["The remaining notes are on the crystal's structure and ground state.", "r²SCAN puts the magnetic metals Cr, Fe and Co too low in energy beside many of their compounds, so one that has been made can seem unstable, most of all where that element is among its competing phases.", "r²SCAN can give a metal moments that are too large, or that the real one lacks, and can choose the wrong order."], "caution": "The crystal's structure or ground state is in some doubt; see the notes after the results.", "structure": {"cell": {"a": 4.049, "c": 2.924}, "sites": [["V", "1a", 0, 0, 0], ["Fe", "2e", 0, 0.5, 0.5], ["Co", "1c", 0.5, 0.5, 0]], "relaxed_in": "r²SCAN", "starting_structure": "a calculated one from the Alexandria database"}, "values": {"log_moment_slope_with_log_volume": 1.0, "hydrostatic_bulk_modulus_GPa": 160}, "ground_state": {"method": "r²SCAN", "program": "dft", "energy_above_hull_meV_per_atom": 82, "magnetic_order": "ferrimagnetic"}, "notes_on_the_results": {"notes": ["With 2% less and more volume (steps of 0.02 in ln V), and the shape and atoms relaxed, in the same magnetic order, the pressure changes by +3.34 and −3.06 GPa, which is a bulk modulus of 160 GPa. Each 1% of volume changes a by 0.36% and c by 0.27%.", "The integral of the spin density's size, which is 2.39 μB per atom, changes by −2.03% when squeezed and by +1.96% when stretched, so d ln m/d ln V is 1.00. The net moment changes by −0.064 and +0.059 μB per formula unit.", "The remaining notes are on the crystal's structure and ground state.", "The crystal's relaxation moved far from the starting structure."]}, "run_times": {"this_property": ["r²SCAN relaxation in a fixed cell, 5 runs (4 atoms, 4,320 k-points, spin-polarised, 1 step): 9 to 14 s each on 16 vCPUs (AMD EPYC), summing to 58 s."]}}